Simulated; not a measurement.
{"formula": "La2Au2In3", "space_group": "C2/m", "property": "Mössbauer parameters", "of": {"nucleus": "197Au"}, "method": {"name": "r²SCAN", "program": "dft", "known_error": "Those of linear gold(I) were 11 to 38% too small, and those of square-planar gold(III) up to 1.9 mm/s off, most of all where the measured one is near zero."}, "notes": ["Spin–orbit coupling is left out, which can move the gradients at and beside Au and In. In our tests it moved some heavy elements' by next to nothing, and Bi's in Bi₂Se₃ by over half.", "The line was fitted to shifts from −1.47 to +2.45 mm/s, so one outside that range may be further off."], "values": {"sites": {"Au": {"isomer_shift_mm_per_s": null, "quadrupole_splitting_mm_per_s": 0.75, "Vzz_1e21_V_per_m2": 7.07, "asymmetry": 0.14, "Vzz_axis": "towards a neighbouring In"}}}, "structure": {"cell": {"a": 11.035, "b": 4.659, "c": 7.455, "beta": 111.88}, "sites": [["La", "4i", 0.3521, 0, 0.2122], ["Au", "4i", 0.3424, 0, 0.77], ["In", "2a", 0, 0, 0], ["In", "4i", 0.1101, 0, 0.4326]], "relaxed_in": "r²SCAN", "starting_structure": "a calculated one from the Alexandria database"}, "ground_state": {"method": "r²SCAN", "program": "dft", "energy_above_hull_meV_per_atom": 68, "magnetic_order": "none"}, "notes_on_the_results": {"notes": ["The parameters are for atoms at rest. Velocities are for the γ ray of 77.3 keV. The splitting has the sign of eQVzz, for the ground level's tabulated quadrupole moment Q of +547 mb (Stone, IAEA, INDC(NDS)-0833, 2021).", "At Au the isomer shift comes out as +4.85 mm/s.", "By Löwdin's projections in the DFT code, Au's d orbitals hold 9.58 electrons, and dxy + dx²−y² − (dxz + dyz)/2 − dz² is 0.00, with z along the axis of Vzz. These counts move charge from anions to cations, so they compare only between sites with like neighbours, and to about 0.03 electron. A positive imbalance makes Vzz more positive, but uneven p orbitals, which aren't counted, often outweigh it.", "The isomer shift is against a source in Pt, from the density at the nucleus by a straight line that is fitted to the measured shifts of 12 sites. It misses those by nearly a fifth of their range, so the shift isn't given as a value."]}, "run_times": {"this_property": ["r²SCAN single point with electric field gradients (7 atoms, 2,304 k-points): 31 s on 16 vCPUs (Intel Xeon).", "r²SCAN single point with electric field gradients on a coarser k-mesh as a check (7 atoms, 1,176 k-points): 74 s on 4 vCPUs (Intel Xeon).", "r²SCAN single point (7 atoms, 525 k-points): 15 s on 16 vCPUs (AMD EPYC).", "Together these used 17 vCPU-minutes."]}}